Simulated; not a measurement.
{"material": "amorphous SiO₂/largely crystalline HfO₂ with an oxide layer of 75% Y and 25% Rb", "family": "dipole layers between amorphous silica and largely crystalline hafnia", "design": {"dopant": "Y", "codopant": "Rb", "share": 25}, "added_cations_1e14_per_cm2": {"Rb": 1.81, "Y": 5.44}, "method": "Learned potentials made this structure. NEP89 quenched the two films, and PET-MAD relaxed them, and then, with every mass set to 25 u, melted the middle of the stack at 5000 K, held it at 3200 K for 4.5 ps, cooled it to 1400 K in 9 ps and then to 100 K, and relaxed it. r²SCAN at 500 eV (PAW, Γ point, dipole correction) then relaxed it for up to 12 steps, towards 0.12 eV/Å. Atoms tagged 0 stayed where the potentials put them, and those tagged 2 moved as one body. The undoped stacks' and crystalline oxides' values were calculated beforehand in the DFT code, with the same PAW files. A threshold shift is the vacuum step of a blank, which is the same stack with a layer of HfO₂, less this stack's.", "check_against_measurements": "This method missed its check: for six elements, differences between mean shifts were 0.32 V off, where 0.25 was allowed and predicting no change gives 0.44. That supports a large change's direction, and not its size. The other quantities are unchecked. No measured shift was compared for Rb. Measured with Y alone, in other stacks: −0.14 V for 0.1 nm of its oxide, and −0.22 V for 0.7 nm (Zheng et al., IEEE Transactions on Electron Devices, 2022).", "limits": "There is no silicon channel, gate metal or fixed charge, and the layer was put at the interface by hand. The potentials have no explicit long-range electrostatics. PET-MAD's energies favour large dipoles more than r²SCAN's do, so it probably exaggerates differences between layers. The slab's free faces can set its gap. The melt's height is fixed by an assumed volume for each oxide, which the added thickness mostly repeats.", "note": "This is one small glass. Its step scatters from glass to glass by 0.6 to 1.2 V, depending on the layer, so only the mean of many is a prediction. A state's shares are as the DFT code divides it among the atoms, and another division would give other shares.", "zero_of_the_shifts": "The blank only adds HfO₂ to HfO₂, which should shift nothing, yet its vacuum step lies 0.26 ± 0.05 V from that of the stack with no layer, for an unknown cause. So the zero of these shifts is unsure by about that much, and those from the blank were mostly more negative than the measured ones.", "threshold_shift_of_all_cells_V": {"mean": -1.014, "standard_error": 0.09, "cells": 125, "mean_from_the_stack_with_no_layer": -0.749}, "r2SCAN": {"vacuum_step_hafnia_less_silica_eV": 1.935, "slab_gap_eV": 2.246, "highest_filled_state_shares": {"Si": 0.01, "O": 0.94, "Hf": 0.01, "Y": 0.04, "Rb": 0.0}, "lowest_empty_state_shares": {"Si": 0.33, "O": 0.63, "Hf": 0.0, "Y": 0.0, "Rb": 0.04}, "threshold_shift_V": -3.182, "largest_force_left_eV_per_angstrom": 0.744, "dopants": {"Rb": {"effective_coordination_number": 6.51, "oxygen_bond_angstrom": 2.961, "share_of_its_oxygens_on_Si": 0.79, "share_of_its_oxygens_on_Hf": 0.21}, "Y": {"effective_coordination_number": 5.12, "oxygen_bond_angstrom": 2.239, "share_of_its_oxygens_on_Si": 0.52, "share_of_its_oxygens_on_Hf": 0.38}}, "Si_O_Si_bridges": 43, "oxygens_on_one_Si": 10, "O_O_bonds": 0}, "structure_from_the_learned_potentials": {"cell_angstrom": [10.5, 10.5, 29.0], "elements": "Si O O O O O O Si O Si O O Si O Si Si O O O O O O O Si O Si Si Si O Si O O Si O Si O O O Si Si O O O O O O Si Si O O O O O O Si Si O O O O O Si Si O O O O Si O Si O Si Hf O O Hf O O Hf Hf Hf O O Hf O O Hf O O O O O O Hf Hf O O Hf O O O O O O O O Hf O O Hf O O Hf Hf O O Hf O O O O O O Hf O Hf O O O Hf O O O Hf Hf Hf Hf O O O O O Hf Hf O Y Y Y O O Rb Y O O O O O Y Rb Y O O", "tags": "111010101010111010011001010101100011111010010110000111001101001101000001211112221112221121212212111211121112221221221211222121111212212121212222111111111111111111", "positions_angstrom": [[7.441, 4.429, 11.83], [0.357, 0.36, 9.706], [8.544, 4.519, 12.936], [4.388, 4.452, 6.011], [1.67, 4.411, 12.207], [7.135, 4.186, 5.944], [3.152, 2.273, 12.228], [8.097, 5.47, 6.32], [4.912, 0.557, 11.497], [2.338, 1.19, 5.756], [6.39, 1.575, 9.671], [5.652, 2.505, 7.389], [5.759, 7.678, 9.62], [7.16, 6.858, 9.557], [0.468, 6.882, 13.669], [0.326, 8.301, 8.381], [8.346, 8.279, 11.996], [5.387, 7.601, 7.989], [7.51, 8.94, 6.922], [7.478, 0.338, 11.681], [4.179, 4.658, 11.662], [2.685, 3.723, 7.723], [7.8, 0.941, 7.513], [10.446, 1.821, 10.291], [9.202, 10.196, 5.367], [7.461, 1.733, 10.881], [0.176, 9.542, 5.698], [3.111, 3.887, 12.613], [9.549, 5.746, 5.619], [3.528, 1.211, 11.108], [10.439, 6.728, 12.094], [5.148, 8.707, 5.727], [6.307, 1.23, 8.16], [0.181, 9.492, 7.312], [1.279, 9.761, 10.451], [6.446, 5.643, 12.13], [9.768, 8.012, 9.616], [4.706, 6.95, 10.601], [7.326, 5.362, 9.034], [5.132, 10.328, 5.983], [6.895, 2.882, 11.851], [1.743, 5.409, 5.783], [5.978, 4.854, 8.225], [0.208, 1.953, 11.849], [0.517, 6.892, 7.59], [3.33, 1.787, 9.566], [4.88, 6.079, 12.001], [0.481, 6.482, 6.016], [0.49, 7.967, 5.231], [2.345, 2.781, 5.298], [3.814, 0.568, 5.438], [6.032, 9.12, 10.285], [1.664, 8.713, 9.272], [8.857, 2.038, 10.068], [2.765, 4.144, 6.153], [6.256, 7.944, 6.658], [7.89, 4.509, 10.248], [4.53, 6.802, 13.375], [8.501, 5.274, 7.895], [2.472, 10.454, 11.275], [6.557, 0.323, 5.32], [7.849, 10.387, 6.251], [6.084, 9.94, 11.721], [0.357, 9.198, 11.666], [1.267, 0.123, 5.126], [0.859, 2.737, 9.246], [5.297, 0.058, 7.609], [2.272, 2.344, 8.469], [1.971, 1.234, 7.339], [5.749, 4.013, 6.835], [7.004, 6.656, 6.04], [9.724, 7.984, 11.311], [9.989, 2.2, 23.439], [4.648, 7.54, 19.822], [8.976, 3.757, 16.469], [0.146, 2.738, 16.66], [9.834, 0.844, 17.074], [3.591, 3.949, 23.866], [2.149, 7.448, 22.344], [4.74, 5.697, 23.432], [3.014, 3.797, 18.517], [7.193, 2.171, 18.222], [5.886, 9.293, 13.176], [9.987, 5.699, 23.447], [5.989, 5.698, 21.847], [6.031, 0.447, 23.813], [0.627, 2.061, 19.841], [1.911, 3.682, 20.149], [8.84, 7.45, 23.874], [7.166, 9.487, 18.192], [8.843, 0.456, 23.874], [1.956, 0.358, 20.196], [8.84, 3.948, 23.869], [4.738, 9.195, 23.437], [0.615, 9.186, 19.68], [0.739, 9.193, 21.862], [7.184, 4.009, 20.153], [8.279, 4.263, 18.304], [0.452, 5.484, 14.519], [0.782, 3.951, 23.812], [7.158, 7.515, 20.053], [3.769, 5.676, 18.301], [6.68, 5.681, 18.029], [3.267, 9.196, 22.05], [9.878, 0.408, 19.901], [9.779, 2.993, 18.828], [3.207, 7.672, 18.347], [8.518, 2.201, 22.05], [0.783, 0.449, 23.812], [7.404, 7.45, 22.34], [7.794, 7.767, 16.089], [3.591, 7.447, 23.864], [9.99, 9.199, 23.449], [5.592, 5.719, 19.723], [8.518, 9.202, 22.063], [3.263, 5.698, 22.048], [8.397, 0.555, 18.5], [0.746, 2.198, 21.856], [4.643, 3.933, 19.932], [7.163, 0.501, 20.256], [0.737, 5.702, 21.86], [3.27, 2.196, 22.055], [6.032, 3.954, 23.812], [5.816, 2.253, 19.721], [3.592, 0.446, 23.868], [5.842, 9.269, 19.725], [1.714, 1.906, 18.109], [1.892, 7.65, 19.979], [1.72, 4.191, 16.947], [7.405, 0.451, 22.346], [9.725, 8.722, 18.292], [8.516, 5.701, 22.059], [6.031, 7.444, 23.808], [8.062, 7.466, 18.012], [7.402, 3.951, 22.34], [3.248, 0.473, 18.568], [4.738, 2.198, 23.444], [0.559, 2.334, 14.766], [5.992, 2.204, 21.862], [4.392, 9.347, 18.106], [0.781, 7.45, 23.822], [5.992, 9.194, 21.855], [2.153, 3.947, 22.339], [2.154, 0.447, 22.341], [2.022, 7.284, 13.748], [8.041, 8.804, 14.12], [10.476, 3.794, 13.241], [2.497, 5.509, 15.332], [4.652, 0.505, 20.015], [3.172, 7.43, 16.295], [9.744, 2.785, 7.015], [3.612, 8.526, 14.423], [1.803, 9.417, 18.008], [3.505, 4.06, 14.167], [1.964, 9.958, 14.891], [10.077, 7.911, 14.516], [9.26, 5.934, 18.375], [0.201, 9.395, 16.188], [6.686, 5.155, 15.092], [0.685, 0.481, 13.499], [4.277, 2.198, 18.14], [9.466, 10.364, 14.525]]}, "structure_after_r2SCAN": {"cell_angstrom": [10.5, 10.5, 29.0], "elements": "Si O O O O O O Si O Si O O Si O Si Si O O O O O O O Si O Si Si Si O Si O O Si O Si O O O Si Si O O O O O O Si Si O O O O O O Si Si O O O O O Si Si O O O O Si O Si O Si Hf O O Hf O O Hf Hf Hf O O Hf O O Hf O O O O O O Hf Hf O O Hf O O O O O O O O Hf O O Hf O O Hf Hf O O Hf O O O O O O Hf O Hf O O O Hf O O O Hf Hf Hf Hf O O O O O Hf Hf O Y Y Y O O Rb Y O O O O O Y Rb Y O O", "tags": "111010101010111010011001010101100011111010010110000111001101001101000001211112221112221121212212111211121112221221221211222121111212212121212222111111111111111111", "positions_angstrom": [[7.581, 4.326, 11.745], [0.638, 0.479, 9.755], [8.624, 4.742, 12.833], [4.388, 4.452, 6.011], [1.822, 4.288, 12.772], [7.135, 4.186, 5.944], [3.048, 2.051, 12.198], [8.097, 5.47, 6.32], [5.025, 0.56, 11.436], [2.338, 1.19, 5.756], [6.445, 1.618, 9.661], [5.652, 2.505, 7.389], [5.729, 7.57, 9.609], [7.157, 6.791, 9.589], [0.668, 6.992, 13.432], [0.326, 8.301, 8.381], [8.387, 8.224, 11.935], [5.387, 7.601, 7.989], [7.51, 8.94, 6.922], [7.563, 0.194, 11.544], [4.01, 4.4, 11.431], [2.685, 3.723, 7.723], [7.8, 0.941, 7.513], [10.527, 1.891, 10.321], [9.202, 10.196, 5.367], [7.61, 1.62, 10.806], [0.176, 9.542, 5.698], [3.247, 3.617, 12.689], [9.549, 5.746, 5.619], [3.603, 1.11, 11.038], [10.571, 6.731, 11.895], [5.148, 8.707, 5.727], [6.307, 1.23, 8.16], [0.181, 9.492, 7.312], [1.39, 9.712, 10.398], [6.342, 5.322, 11.864], [9.73, 8.068, 9.548], [4.64, 6.763, 10.478], [7.34, 5.308, 9.042], [5.132, 10.328, 5.983], [7.252, 2.729, 11.91], [1.743, 5.409, 5.783], [5.978, 4.854, 8.225], [0.091, 2.164, 11.874], [0.517, 6.892, 7.59], [3.366, 1.756, 9.529], [4.796, 5.778, 11.799], [0.481, 6.482, 6.016], [0.49, 7.967, 5.231], [2.345, 2.781, 5.298], [3.814, 0.568, 5.438], [5.953, 9.025, 10.251], [1.696, 8.669, 9.206], [8.951, 1.852, 9.9], [2.765, 4.144, 6.153], [6.256, 7.944, 6.658], [7.981, 4.362, 10.146], [4.518, 6.485, 13.201], [8.501, 5.274, 7.895], [2.669, 10.261, 11.188], [6.557, 0.323, 5.32], [7.849, 10.387, 6.251], [6.141, 9.871, 11.647], [0.38, 9.227, 11.547], [1.267, 0.123, 5.126], [0.9, 2.823, 9.255], [5.297, 0.058, 7.609], [2.272, 2.344, 8.469], [1.971, 1.234, 7.339], [5.749, 4.013, 6.835], [7.004, 6.656, 6.04], [9.764, 7.983, 11.236], [10.636, 2.173, 23.008], [5.258, 7.502, 19.417], [9.684, 3.699, 15.906], [0.86, 2.684, 16.418], [10.525, 0.809, 16.81], [4.238, 3.922, 23.434], [2.796, 7.421, 21.913], [5.387, 5.67, 23.001], [3.675, 3.765, 18.1], [7.864, 2.132, 17.775], [5.938, 9.234, 13.096], [10.634, 5.672, 23.016], [6.636, 5.671, 21.416], [6.678, 0.42, 23.382], [1.258, 2.036, 19.445], [2.555, 3.653, 19.718], [9.486, 7.424, 23.443], [7.738, 9.461, 17.767], [9.49, 0.429, 23.443], [2.589, 0.339, 19.777], [9.487, 3.921, 23.438], [5.385, 9.168, 23.006], [1.219, 9.184, 19.295], [1.386, 9.166, 21.431], [7.845, 3.97, 19.688], [8.898, 4.203, 17.792], [0.574, 5.753, 14.475], [1.429, 3.924, 23.381], [7.775, 7.468, 19.614], [4.454, 5.645, 17.898], [7.3, 5.608, 17.62], [3.914, 9.169, 21.619], [10.497, 0.397, 19.532], [10.45, 3.051, 18.416], [3.774, 7.6, 17.958], [9.165, 2.174, 21.619], [1.43, 0.423, 23.381], [8.051, 7.423, 21.909], [8.152, 7.714, 15.756], [4.238, 7.421, 23.433], [10.637, 9.172, 23.018], [6.21, 5.669, 19.319], [9.164, 9.175, 21.632], [3.91, 5.671, 21.618], [9.003, 0.475, 18.123], [1.393, 2.172, 21.425], [5.283, 3.884, 19.53], [7.787, 0.476, 19.827], [1.384, 5.676, 21.429], [3.917, 2.17, 21.624], [6.679, 3.928, 23.381], [6.47, 2.225, 19.284], [4.239, 0.419, 23.437], [6.428, 9.222, 19.301], [2.389, 1.884, 17.725], [2.487, 7.618, 19.562], [2.306, 4.211, 16.616], [8.052, 0.424, 21.915], [10.273, 8.701, 17.94], [9.163, 5.674, 21.628], [6.678, 7.417, 23.377], [8.626, 7.388, 17.635], [8.049, 3.924, 21.909], [3.889, 0.433, 18.148], [5.385, 2.171, 23.014], [1.176, 2.285, 14.549], [6.639, 2.177, 21.431], [4.963, 9.275, 17.667], [1.428, 7.423, 23.391], [6.639, 9.167, 21.424], [2.8, 3.92, 21.908], [2.801, 0.42, 21.91], [2.208, 7.384, 13.323], [8.308, 8.974, 14.021], [10.38, 3.87, 13.673], [2.794, 5.488, 14.836], [5.284, 0.462, 19.579], [3.478, 7.353, 15.928], [9.732, 2.79, 7.104], [3.855, 8.495, 14.102], [2.376, 9.413, 17.624], [4.032, 3.826, 14.056], [2.349, 9.984, 14.58], [10.367, 8.164, 14.169], [9.882, 5.878, 17.843], [0.711, 9.39, 15.911], [6.657, 5.293, 14.908], [0.991, 0.565, 13.285], [4.94, 2.157, 17.71], [9.746, 10.548, 14.352]]}, "run_times": ["melt and quench of 2 cells with the learned potential PET-MAD, 64 runs (162 atoms): 2,376 to 4,956 s each on 4 vCPUs (AMD EPYC, Intel Xeon).", "r²SCAN relaxation, 126 runs (162 atoms): 130 to 880 s each on 16 vCPUs (AMD EPYC, Intel Xeon).", "HSE06 single point, 4 runs (162 atoms): 788 to 1,684 s each on 16 vCPUs (Intel Xeon)."]}